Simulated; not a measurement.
{"formula": "RbB3H8", "space_group": "Cmcm", "property": "refractive index and optical absorption", "method": {"name": "r²SCAN by independent particles, moved to HSE06's gap, without excitons, local fields, phonons or spin–orbit coupling", "program": "dft", "known_error": "In our tests on 54 crystals with direct gaps over 1.2 eV, it missed the refractive index measured below the gap by 3% on average, while Abbe numbers were about a quarter too high, and absorption near the edge was often only half the measured."}, "notes": ["The onsets share the error of HSE06's gap. In our tests on 19 crystals other than halides to which it gave over 6 eV, HSE06 missed the measured gap, mostly an edge of absorption, by 0.65 eV on average, and was usually too narrow.", "Coordinates of k are in the reciprocal axes of the conventional cell.", "The remaining notes are on the crystal's structure and ground state.", "The gap in r²SCAN is typically 20 to 30% too narrow, by our tests."], "structure": {"cell": {"a": 7.184, "b": 8.253, "c": 8.417}, "sites": [["Rb", "4c", 0, 0.1746, 0.25], ["B", "4c", 0, 0.5975, 0.25], ["B", "8f", 0, 0.2175, 0.643], ["H", "8f", 0, 0.3567, 0.5812], ["H", "8g", 0.1404, 0.5182, 0.25], ["H", "16h", 0.142, 0.1575, 0.5941]], "relaxed_in": "r²SCAN", "starting_structure": "a guess, made by putting other elements into another crystal's structure, and relaxing or resizing it with learned potentials"}, "values": {"refractive_index_at_long_wavelengths": 1.61, "electronic_permittivity": 2.58, "refractive_index_at_589_nm": 1.62, "refractive_index_at_589_nm_by_polarisation": {"along a": 1.58, "along b": 1.63, "along c": 1.66}, "birefringence_at_long_wavelengths": 0.079, "birefringence_at_589_nm": 0.085, "abbe_number": 49, "onset_of_direct_absorption_at_1_per_μm_eV": 7.42, "onset_above_band_gap_eV": 0.3, "onset_of_direct_absorption_at_10_per_μm_eV": 7.57, "direct_absorption_at_589_nm_per_μm": 0, "efficiency_of_an_ideal_solar_cell_0.5_μm_thick_by_direct_absorption_percent": 0.0}, "ground_state": {"method": "r²SCAN", "program": "dft", "energy_above_hull_meV_per_atom": 49, "magnetic_order": "none"}, "notes_on_the_results": {"notes": ["Every transition is moved up by 0.86 eV, which makes the least direct gap 7.14 eV, as in HSE06. The band gap in HSE06 is 7.12 eV, and without phonons nothing is absorbed between the two.", "The transition across r²SCAN's least direct gap, at the zone-boundary point k = (0, 1, 0), is forbidden or nearly so: its Kane energy 2|p|²/m is under 0.01 eV. The first transition at that point whose mean Kane energy is 1 eV or more lies 0.49 eV higher.", "Some polarisation reaches 1 per μm at 7.40 eV, and at 7.55 eV all of them do, a spread of 0.15 eV. By axis, it is first reached at 7.55 eV along a, 7.43 eV along b and 7.40 eV along c.", "Up to 14 eV, the mean ε₂, smoothed by 0.1 eV, has peaks of 4.9 at 9.6 eV and 5.1 at 10.5 eV.", "The remaining notes are on the crystal's structure and ground state.", "The crystal's relaxation began in space group P2_1/m with 24 atoms in the primitive cell, and ended within 0.03 Å of the higher symmetry of space group Cmcm."]}, "run_times": {"this_property": ["HSE06 single point with band energies (24 atoms, 24 k-points, bands at 6 k-points): 10 s on 16 vCPUs (Intel Xeon).", "r²SCAN single point with independent-particle optics (24 atoms, 72 k-points, 36-point k-mesh for the optics, 90 bands, k·p interpolation between the k-points): 68 s on 4 vCPUs (Intel Xeon).", "r²SCAN single point with independent-particle optics (24 atoms, 72 k-points, 1 k-point for the optics, 44 empty bands): 13 s on 4 vCPUs (Intel Xeon).", "Together these used 8.1 vCPU-minutes."]}}